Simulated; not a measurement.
{"formula": "AgFeF5", "space_group": "C2/c", "property": "Bader charges", "method": {"name": "r²SCAN+U (U = 2.5 eV on Fe), with Bader's analysis of the density", "program": "our DFT code", "known_error": "In our tests on over 100 crystals, our DFT code's and VASP's mean charges of an element differed by 0.01 e in the median, and by about 0.3 e at most, in perchlorates, where our DFT code's match a calculation with all the electrons."}, "notes": ["Sites are numbered by element in the order of the structure's list, and are given only where an element's atoms differ by 0.05 e or more.", "A Bader charge is not an oxidation state: in a salt it's usually smaller, and in an alloy it also counts how the atoms share the space.", "Our own script averages the atoms' charges, and gives any maximum of the density on a bond between two like atoms of a non-metal or metalloid to those atoms.", "The remaining notes are on the crystal's structure and ground state.", "r²SCAN+U can choose the wrong magnetic order, or give one to a crystal that really has none."], "caution": "The crystal's structure or ground state is in some doubt; see the notes after the results.", "values": {"mean_charges_e": {"Ag": 1.29, "Fe": 2.16, "F": -0.69}, "charges_of_unlike_sites_e": {"F1": -0.75, "F2": -0.67, "F3": -0.69}, "mean_basin_volumes_Å3": {"Ag": 17.3, "Fe": 7.1, "F": 14.6}}, "structure": {"cell": {"a": 6.214, "b": 8.904, "c": 7.396, "beta": 100.06}, "sites": [["Ag", "4e", 0, 0.3774, 0.25], ["Fe", "4a", 0, 0, 0], ["F", "4e", 0, 0.9284, 0.25], ["F", "8f", 0.0548, 0.2003, 0.436], ["F", "8f", 0.1877, 0.4685, 0.9343]], "relaxed_in": "r²SCAN+U (U = 2.5 eV on Fe)", "starting_structure": "a calculated one from the Alexandria database"}, "ground_state": {"method": "r²SCAN+U", "program": "our DFT code", "energy_above_hull_meV_per_atom": 73, "magnetic_order": "ferrimagnetic"}, "notes_on_the_results": {"notes": ["The basins leave out 3% of the cell, where the density is under 0.001 electrons per bohr³.", "The remaining notes are on the crystal's structure and ground state.", "Another structure of this formula, one built by analogy with a form of AgCoF₅, in space group C2/c too but with its atoms arranged differently, lies 54 meV per atom below the crystal.", "The crystal has moments on Ag, which has no U, and in our tests on such compounds the gap in r²SCAN+U was typically a third of HSE06's."]}, "run_times": {"this_property": ["Our DFT code, r²SCAN+U single point with Bader charges (14 atoms, 216 k-points, spin-polarised): 33 s on 16 vCPUs (AMD EPYC)."]}}